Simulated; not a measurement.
{"formula": "SrPt5Au7", "space_group": "Imm2", "property": "plasma frequency and Fermi velocity", "method": {"name": "r²SCAN", "program": "The DFT code and BoltzTraP2 26.3.1", "known_error": "In our tests on 28 metals, its plasma frequencies missed the measured ones by 13% in the median and were mostly too high, most of all in the magnets Fe and FeSn, at 1.7 and 2.6 times the measured."}, "notes": ["BoltzTraP2 interpolated the bands from 991 irreducible k-points. The sums over the Fermi surface are at 300 K, without spin–orbit coupling. The plasma frequency is Drude's, unscreened. All electrons are taken to have one mean free path λ, which isn't calculated. Correlations that make electrons heavier are left out."], "values": {"plasma_frequency_eV": 4.23, "rms_fermi_velocity_1e5_m_per_s": 5.38, "resistivity_times_mean_free_path_1e-16_ohm_m2": 15.5, "lowest_plasma_frequency_eV": 3.91, "highest_plasma_frequency_eV": 4.56, "resistivity_times_mean_free_path_along_best_axis_1e-16_ohm_m2": 12.9, "resistivity_times_mean_free_path_along_worst_axis_1e-16_ohm_m2": 18.8}, "structure": {"cell": {"a": 5.491, "b": 9.327, "c": 9.311}, "sites": [["Sr", "2a", 0, 0, 0], ["Pt", "2b", 0, 0.5, 0.2627], ["Pt", "8e", 0.2501, 0.2478, 0.7525], ["Au", "2a", 0, 0, 0.3393], ["Au", "2a", 0, 0, 0.6662], ["Au", "2b", 0, 0.5, 0.7281], ["Au", "4d", 0, 0.2889, 0.5016], ["Au", "4d", 0, 0.343, 0.0013]], "relaxed_in": "r²SCAN", "starting_structure": "a calculated one from the Alexandria database"}, "ground_state": {"method": "r²SCAN", "program": "dft", "energy_above_hull_meV_per_atom": 39, "magnetic_order": "none"}, "notes_on_the_results": {"notes": ["The plasma frequency is 4.56 eV along a, 4.21 along b and 3.91 along c, with a root mean square of 4.23. On their own k-mesh, these sums have 0.43 states per eV and atom at the Fermi level.", "The resistivity times λ is 12.9 × 10⁻¹⁶ Ω m² along a, 16.0 along b and 18.8 along c, with a harmonic mean of 15.5."]}, "run_times": {"this_property": ["r²SCAN single point with band energies, 8 runs (13 atoms, 180 k-points): from 25 s (bands at 59 k-points) to 1.9 min (bands at 390 k-points) on 16 vCPUs (Intel Xeon), summing to 10 min.", "BoltzTraP2, band interpolation and Boltzmann transport, 4 runs (13 atoms, 8 bands): from 4 s (59 irreducible k-points) to 9 s (991 irreducible k-points) on 4 vCPUs (Intel Xeon), summing to 24 s.", "Together these used 2.8 vCPU-hours."]}}